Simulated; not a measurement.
{"formula": "TlAg2AsS4", "space_group": "I222", "property": "relaxed structure and formation energy", "method": {"name": "r²SCAN", "program": "our DFT code", "known_error": "On compounds other than oxides and halides in our tests, it missed measured formation enthalpies by 0.06 eV per atom and volumes by 1.6% on average. Its competing phases and elements may have used any of our builds. Put on one zero, their energies agreed within 0.13 meV per atom in nine of ten, but about one magnetic run in fifty ended in another state."}, "notes": ["A learned potential took the relaxation's first steps, and DFT finished it. No distortion of lower symmetry was looked for, except any that an order of spins or orbitals brings, so the crystal may be unstable against one.", "The values with spin–orbit coupling rest on a further run, with no atom moved. All the others leave it out. In our tests on six compounds, our DFT code and VASP differed by 0.01 eV per atom on average in the coupling's effect on the formation energy.", "The hull is built from a list of measured and predicted phases of these elements, in the same method. Most of those were relaxed by a learned potential and then loosely by DFT, which in a few left the potential's cell as it was.", "In our tests the cohesive energies of 22 transition metals missed by 0.4 eV per atom on average, and a compound carries its elements' errors in proportion.", "Without spin–orbit coupling, which lowers free atoms of Tl, Pb, Bi and Po, the cohesive energy is too high.", "Our list of phases has no other structure of this formula, so none was compared.", "r²SCAN puts Cu's and Ag's filled d levels too high, so such a compound's gap is typically 0.6 to 1.1 eV too narrow, and can close."], "values": {"formation_energy_eV_per_atom": -0.233, "energy_above_hull_meV_per_atom": 0, "cohesive_energy_eV_per_atom": 3.05, "band_gap_eV": 0.95, "gap_is_direct": false, "least_direct_gap_eV": 1.15, "density_g_per_cm3": 5.42, "volume_Å3_per_atom": 23.88, "magnetic_order": "none", "formation_energy_with_spin_orbit_eV_per_atom": -0.211, "band_gap_with_spin_orbit_eV": 0.92, "least_direct_gap_with_spin_orbit_eV": 1.16, "dimensions_of_bonding": 3, "is_polar": false, "nearest_neighbours_Å": {"As–S": 2.19, "Ag–S": 2.49, "Tl–S": 3.26}, "neighbours": {"Tl": "8 S (4 at 3.26 and 4 at 3.40 Å) [TlS₈ triangular dodecahedron]", "Ag": "4 S (2 at 2.49 and 2 at 2.81 Å, the nearest two 162° apart) [AgS₄, with angles of 93, 95, 127 and 162°]", "As": "4 S at 2.19 Å [AsS₄ tetrahedron]", "S": "1 As at 2.19 Å, 2 Ag at 2.49 and 2.81 Å and 2 Tl at 3.26 and 3.40 Å"}, "shortest_distances_of_other_pairs_Å": {"Ag–Ag": 3.24, "Tl–Ag": 3.83}, "lowest_mixture_of_other_formulas": [{"formula": "Ag3AsS4", "space_group": "Pmn2_1", "share_of_atoms": 0.667, "formation_energy_eV_per_atom": -0.151, "structure_is_from": "the Materials Project"}, {"formula": "Tl3AsS4", "space_group": "Pnma", "share_of_atoms": 0.333, "formation_energy_eV_per_atom": -0.387, "structure_is_from": "the Materials Project"}], "energy_above_that_mixture_meV_per_atom": -3}, "structure": {"cell": {"a": 6.71, "b": 6.933, "c": 8.214}, "sites": [["Tl", "2a", 0, 0, 0], ["Ag", "4j", 0, 0.5, 0.1972], ["As", "2c", 0, 0, 0.5], ["S", "8k", 0.1882, 0.1866, 0.3502]], "relaxed_in": "r²SCAN", "before_relaxation": {"source": "a calculated one from the Alexandria database", "space_group": "I222", "cell": {"a": 6.69, "b": 7.055, "c": 8.401}, "sites": [["Tl", "2a", 0, 0, 0], ["Ag", "4j", 0, 0.5, 0.193], ["As", "2c", 0, 0, 0.5], ["S", "8k", 0.1891, 0.1853, 0.3501]]}}, "notes_on_the_results": {"notes": ["Through its 8 S, Tl shares edges with 8 Ag and 2 As, and corners with 8 Tl and 4 As. Through its 4 S, Ag shares edges with 4 Tl, and corners with 4 Ag (Ag–S–Ag 135°) and 4 As. Through its 4 S, As shares edges with 2 Tl, and corners with 4 Tl and 8 Ag.", "The formation energy is relative to hcp Tl, fcc Ag, black As (not its usual form) and orthorhombic S₈.", "No moments survive from a start with parallel spins.", "The band gap is indirect, from the zone-boundary point k = (0, 0, 1) to a point near k = (0.4, 0.48, 0.48). The least direct gap lies at the zone-boundary point k = (0, 0, 1). Here k is in the reciprocal axes of the conventional cell."]}, "run_times": {"relaxation_and_ground_state": ["The learned potential PET-MAD, first guess at the structure, which DFT may not use (8 atoms): 12 s on 4 vCPUs (AMD EPYC).", "Our DFT code, r²SCAN single point, 3 runs (8 atoms): from 8 s (4×4×4 k-mesh) to 17 s (6×6×6 k-mesh) on 4 vCPUs (AMD EPYC), summing to 40 s.", "Our DFT code, r²SCAN relaxation (8 atoms, 108 k-points, 7 steps): 24 s on 4 vCPUs (AMD EPYC).", "Our DFT code, r²SCAN relaxation (8 atoms, 192 k-points, 2 steps): 8 s on 16 vCPUs (AMD EPYC).", "Our DFT code, r²SCAN single point with band energies (8 atoms, 5×5×5 k-mesh, bands at 154 k-points): 12 s on 16 vCPUs (AMD EPYC).", "Our DFT code, r²SCAN single point with band energies, 2 runs (8 atoms, 5×5×5 k-mesh): 17 s (bands at 33 k-points) and 19 s (bands at 30 k-points) on 4 vCPUs (AMD EPYC).", "Our DFT code, r²SCAN+SOC single point with band energies (8 atoms, 4×4×4 k-mesh, bands at 10 k-points): 9 s on 16 vCPUs (AMD EPYC).", "Together these used 15 vCPU-minutes."]}}